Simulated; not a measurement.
{"material": "A free film of body-centred tetragonal (P4₂/mnm) ZnO with (100) faces, 5 layers of cations thick, at its crystal's own lattice, bare", "series": ["A free film of body-centred tetragonal (P4₂/mnm) ZnO with (100) faces, at its crystal's own lattice, bare. What changes is the thickness.", "A free film of a compound in the phase body-centred tetragonal (P4₂/mnm) with (100) faces, 5 layers of cations thick, at its crystal's own lattice, bare. What changes is the compound."], "method": "Plane-wave PAW DFT in VASP 6.6.1, with static nuclei and a 600 eV cutoff, on a neutral periodic film of Zn10O10 with 14 Å of vacuum and a dipole correction. It was cut from the crystal's r²SCAN+rVV10 structure (indexed on a cell of 5.492, 5.492 and 3.254 Å at 90.0°, 90.0° and 90.0°), with a face of 3.254 × 5.492 Å at 90.0°. Energies are on a 3×3 k-mesh that is shifted off Γ. Levels are on a 6×4 one with Γ, which can miss a band's edge, and so are HSE06's energies, as differences from r²SCAN+rVV10's. One-shot HSE06 is HSE06's energy and levels on r²SCAN+rVV10's orbitals, without self-consistency. There is no vibrational energy, substrate or electrode. The learned potential PET-MAD, with an electrostatic term of ours, relaxed 304 arrangements of a face on 2 cuts of the crystal, with the inside held, and then 32 whole films. With its steps, r²SCAN+rVV10 relaxed 1 structure. No larger cell was searched, and no other phase unless the film fell into it. Every atom was free, with no symmetry. The other functionals' values are single points on that structure and on its crystal's. By our own marks, a film keeps its phase if at most a twentieth of its middle layers' bonds break, as few are new, and as vectors they lie within 0.35 Å of the crystal's on average. A bond that moves by over 1.2 Å counts as broken.", "known_errors": ["r²SCAN+rVV10's bare surface energies, as means over Wulff shapes, against 17 measured on oxides, nearly all by calorimetry on powders: 28% off on average (our mark is 25%), and 7 are too large in size; the changes between them are 79% off (mark 50%), and 37 of 49 go the right way. This missed our marks. The measurements disagree too: monoclinic ZrO2 has 3.45 J/m² by its heat of solution (Radha et al., 2009), and 1.93 by that of adsorbing water (Drazin and Castro, 2015).", "r²SCAN+rVV10's shifts of the outer atoms, against 18 from diffraction on TiO2, Al2O3, MgO and ZnO: 64% off on average (our mark is 40%), and 12 are too large in size; 16 of 18 have the right sign. This missed our marks.", "The crystals' ionisation energies in HSE06, one-shot or self-consistent, against 9 from photoemission on oxides and GaN: 7% off on average (our mark is 10%), and 3 are too large in size; the changes between them are 71% off (mark 50%), and 24 of 27 go the right way. This missed our marks.", "A search with twice the effort, from another seed, found a lower form, by over 0.02 J/m², in 0 of 40 bare films that keep their phase. The largest gain was 0.00 J/m², or 0% of their mean surface energy.", "The records give the forms so found, but a film with no such start may have missed as much.", "In PBEsol, Quantum ESPRESSO's energies for each area differ from VASP's by 1.1% on average, in 82 of our bare films.", "On average over the 27 of our bare ZnO films that had both, one-shot HSE06 differs from self-consistent HSE06 by 0.4% in the energy for each area, +0.32 eV (+5.0%) in the ionisation energy and +0.09 eV (+3.4%) in the gap."], "thickness_at_the_crystal's_density_nm": 1.37, "r²SCAN+rVV10_phase": "Of the 16 bonds that its middle has as cut, it has broken 0, and it has made 0 new. As vectors they lie 0.04 Å from the crystal's. The coordination there is 3.9. So it keeps its phase.", "energies": {"about": "The film's energy over that of its crystal, for the area of its two faces, so it's their mean.", "surface_energy_J_per_m2": {"r²SCAN+rVV10": 0.923, "r²SCAN": 0.768, "PBEsol": 0.674, "LDA": 0.782, "one-shot HSE06": 0.668, "spread_as_percent_of_the_main_value": 28}, "the_compound's_usual_phase": "wurtzite (P6₃mc)", "the_film's_energy_over_that_phase's_crystal_meV_per_cation": {"r²SCAN+rVV10": 282.5, "r²SCAN": 236.9, "PBEsol": 212.3, "LDA": 247.4, "one-shot HSE06": 199.8}, "its_own_crystal's_part_of_that_meV_per_cation": {"r²SCAN+rVV10": 76.7, "r²SCAN": 65.5, "PBEsol": 61.9, "LDA": 73.0, "one-shot HSE06": 50.7}}, "r²SCAN+rVV10_stress": {"about": "The film's stress beyond its crystal's, as the mean of its two faces. It's positive where a face would shrink, and x is along the cell's first axis.", "surface_stress_N_per_m": {"xx": -1.02, "yy": -1.25, "xy": 0.0}}, "levels_eV": {"the_top's_vacuum_over_the_bottom's": {"r²SCAN+rVV10": 0.0, "r²SCAN": 0.0, "PBEsol": 0.0, "LDA": 0.0}, "about_the_edges": "Against the vacuum beside each face. The film's own edges are its last filled and first empty levels, wherever in the film they lie. The crystal's edges are those of the bulk, placed by the mean potential at the middle layers' cations, so they leave out surface states and confinement.", "the_film's_own_edges": {"r²SCAN+rVV10": {"top": {"ionisation_energy": 5.82, "electron_affinity": 4.55}, "bottom": {"ionisation_energy": 5.82, "electron_affinity": 4.54}, "gap": 1.28}, "one-shot HSE06": {"top": {"ionisation_energy": 6.93, "electron_affinity": 4.26}, "bottom": {"ionisation_energy": 6.93, "electron_affinity": 4.25}, "gap": 2.67}}, "the_crystal's_edges": {"r²SCAN+rVV10": {"top": {"ionisation_energy": 6.07, "electron_affinity": 4.91}, "bottom": {"ionisation_energy": 6.06, "electron_affinity": 4.9}, "gap": 1.16}, "one-shot HSE06": {"top": {"ionisation_energy": 7.16, "electron_affinity": 4.55}, "bottom": {"ionisation_energy": 7.15, "electron_affinity": 4.55}, "gap": 2.6}}}, "r²SCAN+rVV10_structure": {"about": "Coordinations are Hoppe's effective ones, with their weighted bond lengths. An anion's charge is Bader's, with its hydrogens'. A face's anions are those down to 1.2 Å under its outer layer of cations.", "space_group_within_0.05_A": "Pmn2_1", "its_cut_leaves_two_like_faces": true, "the_crystal": {"coordination": 4.0, "bond_A": 1.966, "bader_charge_e": 1.27, "anions": ["4 O on 4 cations at 1.97 Å, -1.27 e"]}, "layers_of_cations_from_the_top": {"coordination": [3.4, 3.9, 3.9, 3.9, 3.4], "bond_A": [1.918, 1.962, 1.965, 1.962, 1.918], "bader_charge_e": [1.25, 1.26, 1.27, 1.26, 1.25]}, "spacings_between_them_A": [2.622, 2.716, 2.716, 2.622], "their_changes_from_the_crystal's_percent": [-4.5, -1.1, -1.1, -4.5], "each_face's_anions_and_any_foreign_ones_inside": {"top": ["1 O on 3 cations at 1.88 Å, -1.23 e", "1 O on 4 cations at 1.97 Å, -1.26 e"], "bottom": ["1 O on 3 cations at 1.88 Å, -1.23 e", "1 O on 4 cations at 1.97 Å, -1.26 e"]}, "cell_A": [[3.254, 0.0, 0.0], [0.0, 5.492, 0.0], [0.0, 0.0, 25.6]], "fractional_positions": {"O": "0.9983 0.3150 0.7262; 0.4986 0.8132 0.6990; 0.4980 0.1881 0.6214; 0.9983 0.6868 0.5926; 0.9977 0.3180 0.5145; 0.4981 0.8181 0.4855; 0.4975 0.1873 0.4073; 0.9981 0.6887 0.3785; 0.9977 0.3153 0.3009; 0.4984 0.8171 0.2738", "Zn": "0.9985 0.6460 0.7139; 0.4983 0.1761 0.7031; 0.4983 0.8322 0.6187; 0.9980 0.3217 0.5934; 0.9980 0.6811 0.5137; 0.4976 0.1812 0.4862; 0.4981 0.8222 0.4065; 0.9974 0.3328 0.3812; 0.9984 0.6784 0.2969; 0.4976 0.1482 0.2860"}}, "run_times": ["a crystal's r²SCAN+rVV10 relaxation in VASP, with steps from PET-MAD (8 atoms): 727 s on 16 vCPUs (AMD EPYC).", "a search of the faces with the learned potential PET-MAD, 3 runs (20 atoms): 54 to 79 s each on 16 vCPUs (AMD EPYC).", "a film's r²SCAN+rVV10 relaxation in VASP, with steps from PET-MAD (20 atoms): 506 s on 16 vCPUs (Intel Xeon).", "relaxations with the learned potential PET-MAD (20 atoms): 12 s on 8 vCPUs (AMD EPYC).", "a film's single points in VASP, in r²SCAN+rVV10, r²SCAN, PBEsol and the LDA, with Bader's charges by critic2 (20 atoms): 492 s on 16 vCPUs (AMD EPYC).", "a film's one-shot HSE06 single point in VASP, after one in r²SCAN+rVV10 (20 atoms): 556 s on 16 vCPUs (Intel Xeon).", "a crystal's single points in VASP, in r²SCAN+rVV10, r²SCAN, PBEsol and the LDA, with Bader's charges by critic2, 2 runs (4 to 8 atoms): 258 to 301 s each on 8 vCPUs (AMD EPYC).", "a crystal's one-shot HSE06 single point in VASP, after one in r²SCAN+rVV10, 2 runs (8 atoms): 255 to 351 s each on 16 vCPUs (AMD EPYC).", "a crystal's single points in VASP, in r²SCAN+rVV10, r²SCAN, PBEsol and the LDA, with Bader's charges by critic2 (8 atoms): 472 s on 16 vCPUs (AMD EPYC).", "a crystal's r²SCAN+rVV10 relaxation in VASP, with steps from PET-MAD (4 atoms): 283 s on 8 vCPUs (AMD EPYC).", "a crystal's one-shot HSE06 single point in VASP, after one in r²SCAN+rVV10 (4 atoms): 370 s on 8 vCPUs (AMD EPYC)."]}